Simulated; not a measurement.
{"formula": "LaGaO3", "space_group": "R-3c", "property": "point defect", "of": {"defect": "interstitial O"}, "method": {"name": "HSE06 supercell at one k-point, with the atoms held where r²SCAN left them after a search in PBEsol, and corrected for its size", "program": "VASP 6.6.1, with our DFT code for the band gap and the permittivities, and pydefect 0.10.1 for the correction", "known_error": "This sort of defect wasn't checked systematically, but donors' levels deeper than 0.1 eV were 0.3 eV from measured ones on average, and anion vacancies' 0.5 eV."}, "notes": ["Charges from +2 to −2 were calculated, in a supercell of 60 atoms whose images lie 9.5 Å apart. There, at one mean-value k-point, away from Γ, VASP relaxed 16 defect structures with PBEsol, and then, with r²SCAN, the best at each charge that the defect held. A relaxation stops, often at its first step in the second functional, once it is predicted to gain under 4 meV more in the first or 8 meV in the second, and that gain is counted. One that runs out of steps may have up to 50 meV left. The size correction (after Kumagai and Oba) uses a static permittivity of 25 to 42 by axis.", "Only its likeliest places were calculated, so a lower one may have been missed. Only the nearest neighbours are listed, so longer bonds may be left out.", "The remaining notes are on the crystal's structure and ground state.", "The gap in r²SCAN is typically 20 to 30% too narrow, by our tests."], "caution": "Some of these results are doubtful; see the notes after them.", "values": {"host_band_gap_eV": 5.47, "stable_charges": null, "transition_levels": [{"charges": "+2/0", "above_valence_band_eV": null, "below_conduction_band_eV": null}, {"charges": "0/-2", "above_valence_band_eV": 3.02, "below_conduction_band_eV": 2.45}]}, "structure": {"cell": {"a": 5.531, "c": 13.351}, "sites": [["La", "6a", 0, 0, 0.25], ["Ga", "6b", 0, 0, 0], ["O", "18e", 0.4389, 0, 0.25]], "relaxed_in": "r²SCAN", "starting_structure": "a calculated one from the Materials Project"}, "ground_state": {"method": "r²SCAN", "program": "our DFT code", "energy_above_hull_meV_per_atom": 0, "magnetic_order": "none"}, "notes_on_the_results": {"notes": ["VASP then ran HSE06 on five of the defect's structures and on the perfect cell, with the atoms held. Those are the states that were stable in r²SCAN or might become so, and the hybrid hasn't tested any other charge. The valence-band top is the perfect cell's highest level, moved by r²SCAN's step from its k-point to the true top, and the gap of 5.5 eV is HSE06's by our DFT code.", "The study in r²SCAN has these doubts. At a charge of +2, but for the move of the valence-band top to HSE06's, holes are bound hardly more deeply than in the perfect crystal, if at all, and may lie on the host. So that charge isn't counted. Whether a charge more positive than 0 is stable isn't known, since that turns on an energy that this method can't give. The hybrid ran only on its structures, so a level beside a charge of +2 isn't settled here either.", "As the Fermi level rises through the gap, the defect's charge seems to go from +2 to 0, then −2. (+2/0) isn't settled, and came out 0.12 eV above the valence-band top and 5.35 eV below the conduction-band bottom. It takes more than one electron at once, but there the charge +1 lies 0.08 eV higher, so near that a negative U isn't shown. (0/−2) lies 3.02 eV above the valence-band top and 2.45 eV below the conduction-band bottom. It takes more than one electron at once (negative U), and there the charge −1 lies 0.26 eV higher.", "Counting from the valence-band top, the study from r²SCAN's energies, in the same gap, has (+2/0) at 0.40 eV; (0/−2) at 2.94 eV. Not all of that study's levels are settled.", "At a charge of −2, it has 2 Ga at 2.00 to 2.13 Å, 2 La at 2.20 to 2.26 Å and 2 O at 2.26 to 2.43 Å, and one O atom has moved 0.9 Å away from it. At a charge of 0, it has 1 O at 1.44 Å, and one O atom has moved 0.7 Å away from it. At a charge of +2, it has 1 O at 1.39 Å.", "At a charge of +1, HSE06 leaves a force of 1.7 eV/Å, net of any in the perfect cell, on an atom of a localised state that misses being stable by 0.08 eV, so that state might gain up to some tenths of an eV by relaxing.", "At a charge of −2 at least one starting structure didn't settle, or rearranged the whole cell, and is left out. Much of the conduction-band bottom lies on La, whose 4f levels r²SCAN misplaces, so the defect's levels are less sure than usual. That near the valence-band top, and at so high a charge, (+2/0) may not lie in the gap at all, given the error of the correction for the cell's size.", "HSE06 often makes so wide a gap too narrow, by a few tenths of an eV or, in the widest, by over 2 eV, so levels may lie further from one edge or both than is given, and one just inside the true gap may be missed.", "Another form of this crystal is 1 meV per atom lower, so this one may be unstable to a distortion that this supercell can't hold."]}, "run_times": {"this_property": ["Our DFT code, r²SCAN single point (10 atoms, 80 k-points): 5 s on 4 vCPUs (AMD EPYC).", "Our DFT code, HSE06 single point with band energies (10 atoms, 50 k-points, bands at 1 k-point): 29 s on 16 vCPUs (AMD EPYC).", "Our DFT code, r²SCAN single point with band energies (10 atoms, 243 k-points, bands at 4 k-points): 6 s on 4 vCPUs (AMD EPYC).", "Our DFT code, r²SCAN DFPT Γ-point phonons, permittivity and Born charges with their ground state (10 atoms, 80 k-points, further k-points of its own for the field's response): 20 s on 16 vCPUs (AMD EPYC).", "pydefect, finite-size charge corrections, 19 runs: 2 to 3 s each on 4 vCPUs, summing to 47 s.", "Its runs, timed or not, include those on the perfect crystal, and the semilocal search for the defect's structures."]}}